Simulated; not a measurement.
{"step": "CH3C(O)CHCHCHCH* + O* → CH3C(O)CHCHCHC* + OH*", "face": "Rh(211)", "about": "Part of a network of reactions for the thermal atomic layer deposition of Rh on itself. The slab was cut from the crystal at rev-vdW-DF2's lattice (a = 3.811 Å), and is 8.4 Å thick, with its lowest 50% of atoms held. It has (111) terraces three atoms wide, between (100) steps. In rev-vdW-DF2's tests of this slab with Cl, CO and an adatom, a finer k-mesh than the energies' moved an energy of adsorption by up to 0.02 eV (1.3%), a wider cell (where the site was the same) by 0.006 eV (0.4%), and more held layers by 0.03 eV (1.7%), where the percentages are of those energies' mean size. The clean slab has no moment in rev-vdW-DF2, but r²SCAN+rVV10 has a magnetic state that is 2 meV an atom lower, which isn't used.", "method": "Plane-wave PAW DFT in our DFT code. rev-vdW-DF2 made the structures and vibrations, from starts that learned potentials proposed, and r²SCAN+rVV10, optB88-vdW and RPBE are single points on those structures. optB88-vdW is close kin to rev-vdW-DF2, so their agreement shows little, and RPBE has no dispersion, so it binds large fragments too weakly. A star marks what is adsorbed. Each fragment is alone in its cell on a clean face, where a film that grows is crowded and rough. Energies are electronic, with no zero-point energy unless they say so. The slab is Rh72, with its lowest 36 atoms held, in a cell of 1.07 nm² by 25 Å, with a dipole correction. Its k-mesh is 2×2 shifted for structures and 3×3 for energies, which are extrapolated from a Gaussian smearing of 0.2 eV. Each energy had a search for lower electronic states. rev-vdW-DF2's also tested for a magnet, and the other methods have spin only where it found one. Wavenumbers are with the slab held still, so by the reduced mass the stretch of a bond to one of its atoms is too low, by up to about half where that atom is much the lighter. Reactants and products are each at their lowest found, and apart, from runs that aren't among those timed here. Atoms count as bonded within 1.22 times the sum of their covalent radii plus 0.1 Å, and hollows of different stacking aren't told apart.", "search": "The learned potential PET-MAD began 18 scans and 40 guesses with the bonds half made, and refined the lowest, which it also tried at 24 other places. Another learned potential climbed from 32 copies of the lowest tops. DFT tried 2 of the lowest paths, and a lower one may exist. Moves between sites and conformers are taken to be faster than the step. One calculator jumped between all these structures, which is the likely cause of any warning on its trajectory's energy.", "known_errors": ["Against 15 barriers of small molecules on Ru, Rh, Ir and NiAl, derived from measurements (three are those of functionals that match molecular beams, one of them RPBE), the mean absolute error was 0.41 eV (46% of the mean size) in rev-vdW-DF2, 0.50 (55%) in r²SCAN+rVV10, 0.35 (39%) in optB88-vdW and 0.16 (18%) in RPBE. On average rev-vdW-DF2 put the 7 from the gas 0.56 eV (77%) too low, the 5 splittings on the surface 0.29 eV (31%) too low and the 3 recombinations 0.28 eV (22%) too high. In rev-vdW-DF2, 29 differences between them of over 0.2 eV (0.87 on average) were 58% off, and 86% had the right sign. So rev-vdW-DF2 missed our pass mark (0.2 eV and 25%, with differences under 50% off and 85% right in sign). RPBE met it. Trends between faces are barely tested. No measured case had a halogen, a precursor or a large ligand, or was on Mo or a silicide.", "A random 162 steps were searched again on PET-MAD alone, about three times as hard and from another seed. In rev-vdW-DF2 its top was over 0.1 eV lower (about 14% of a typical barrier) in 24, and that much higher in 11. Only 10 of the lower ones were converged saddles that lead to the products, and those were at most 0.5 eV lower.", "As a test of the program alone, VASP made r²SCAN+rVV10 single points on the same structures for 1099 steps of smaller fragments without spin. Its barriers differed from our DFT code's by a mean 0.004 eV (0.6% of their mean size), and by at most 0.03."], "outcome": "The top is a saddle that was converged on DFT's forces, with a negative curvature along its mode. DFT relaxations from its two sides gave the structures before and after it. Those could stop at 0.05 eV/Å, so either may be a shelf and no true minimum.", "top_above_the_reactants_eV": {"rev-vdW-DF2": 0.61, "r²SCAN+rVV10": 0.63, "optB88-vdW": 0.66, "RPBE": 0.72, "range": "0.11 eV, 17% of their mean size (0.05 eV without RPBE)"}, "reaction_energy_eV": {"rev-vdW-DF2": -0.71, "r²SCAN+rVV10": -0.79, "optB88-vdW": -0.69, "RPBE": -0.75, "range": "0.10 eV, 14% of their mean size (0.10 eV without RPBE)", "signs": "agree"}, "rates": {"about": "By transition-state theory, at kT/h over the highest in free energy of the top and the two sides, with no tunnelling, diffusion or count of equivalent paths. Where two fragments meet, a constant is per site, and is to be multiplied by both coverages. The adsorbate's atoms vibrate harmonically on a rigid slab, with imaginary modes and those under 50 cm⁻¹ raised to that, which understates the entropy of what is loosely bound.", "°C": [200, 300, 400], "forward": {"rev-vdW-DF2_zero_point_change_to_the_top_eV": -0.13, "rev-vdW-DF2_prefactor_over_the_top_at_300_°C_per_s": "5.7e+12", "log10_rate_constant_per_s": {"rev-vdW-DF2": [7.6, 8.5, 9.2], "r²SCAN+rVV10": [7.4, 8.4, 9.1], "optB88-vdW": [7.1, 8.1, 8.9], "RPBE": [6.4, 7.6, 8.4], "range": [1.2, 0.9, 0.8], "range_without_RPBE": [0.5, 0.4, 0.3]}}, "backward": {"rev-vdW-DF2_zero_point_change_to_the_top_eV": -0.13, "rev-vdW-DF2_prefactor_over_the_top_at_300_°C_per_s": "2.8e+12", "log10_rate_constant_per_s": {"rev-vdW-DF2": [-0.4, 1.9, 3.4], "r²SCAN+rVV10": [-1.4, 1.1, 2.8], "optB88-vdW": [-0.6, 1.7, 3.3], "RPBE": [-1.9, 0.6, 2.4], "range": [1.5, 1.3, 1.0], "range_without_RPBE": [1.0, 0.8, 0.6]}}}, "in_rev-vdW-DF2": {"apart": {"CH3C(O)CHCHCHCH*": "C to 2 Rh; C to 1 Rh (×4); O to 1 Rh", "O*": "O to 2 Rh", "CH3C(O)CHCHCHC*": "C to 3 Rh; C to 1 Rh (×4); O to 1 Rh", "OH*": "O to 2 Rh"}, "along_the_path": {"before": {"eV_against_the_top_on_the_structures_mesh": -0.61, "parting_C1–H2_Å": 1.1, "forming_H2–O15_Å": 2.28, "bonded": "C to 2 Rh; C to 1 Rh (×4); O to 1 Rh; O to 2 Rh"}, "top": {"eV_against_the_top_on_the_structures_mesh": 0.0, "parting_C1–H2_Å": 1.34, "forming_H2–O15_Å": 1.26, "bonded": "C to 3 Rh; C to 1 Rh (×4); O to 1 Rh; O to 2 Rh"}, "after": {"eV_against_the_top_on_the_structures_mesh": -0.81, "parting_C1–H2_Å": 2.94, "forming_H2–O15_Å": 0.98, "bonded": "C to 3 Rh; C to 1 Rh (×4); O to 1 Rh; O to 2 Rh"}}, "at_the_top": {"bonds_to_the_slab_Å": {"C1–Rh(s)": [1.97, 2.07, 2.51], "C3–Rh(s)": [2.17], "C5–Rh(s)": [2.23], "C7–Rh(s)": [2.12], "C9–Rh(s)": [2.32], "O14–Rh(s)": [2.03], "O15–Rh(s)": [1.96, 1.99]}, "own_bonds_Å": {"C1–H2": 1.34, "C1–C3": 1.45, "C3–C5": 1.42, "C5–C7": 1.47, "C7–C9": 1.44, "C9–C10": 1.5, "C9–O14": 1.32}, "bader_charge_e": -1.14, "bader_charges_e": {"C1": -0.38, "C3": -0.07, "C5": -0.06, "C7": -0.09, "C9": 0.63, "C10": 0.03, "O14": -1.02, "O15": -0.82}, "work_function_eV": {"clean": 5.15, "with_it": 4.77}, "d_band_centre_of_the_bonded_atoms_when_clean_eV": -1.71, "largest_move_of_a_slab_atom_Å": 0.22, "wavenumbers_cm-1": "1455i 85 102 135 167 176 236 269 301 335 357 375 395 453 487 524 549 564 588 672 771 823 880 899 948 989 990 1053 1076 1145 1169 1193 1284 1312 1344 1354 1408 1414 1429 2932 2988 2993 3027 3031 3036", "structure_Å": "C1 0.00 0.00 0.49; H2 -1.19 -0.43 0.96; C3 1.09 -0.56 1.25; H4 1.01 -1.62 1.53; C5 2.24 0.15 1.69; H6 3.03 -0.44 2.17; C7 2.27 1.60 1.94; H8 1.38 2.07 2.38; C9 3.55 2.24 2.12; C10 3.70 3.57 2.80; H11 4.07 3.41 3.83; H12 4.44 4.18 2.27; H13 2.75 4.11 2.84; O14 4.67 1.56 1.93; O15 -2.13 -1.22 1.25; Rh(s) -0.22 -0.96 -1.33; Rh(s) 0.09 1.65 -0.59; Rh(s) 2.29 -0.16 -0.52; Rh(s) 2.57 2.46 0.03; Rh(s) 4.74 0.77 0.06; Rh(s) -1.61 -2.74 0.08; Rh(s) -3.67 -0.93 0.08"}}, "run_times": ["a search for a fragment's poses with the learned potential PET-MAD (86 atoms): 790 s on 16 vCPUs (AMD EPYC).", "a search for a step's saddles with the learned potential PET-MAD (87 atoms): 2,132 s on 16 vCPUs (AMD EPYC).", "rev-vdW-DF2 search for a saddle and its ends in our DFT code, with the learned potential PET-MAD choosing the steps (87 atoms): 2,204 s on 16 vCPUs (Intel Xeon).", "rev-vdW-DF2 relaxation of a slab in our DFT code (72 atoms): 34 s on 16 vCPUs (AMD EPYC).", "rev-vdW-DF2 single point on a slab in our DFT code, with a search for lower electronic states, 3 runs (72 to 87 atoms): 25 to 363 s each on 16 vCPUs (AMD EPYC).", "r²SCAN+rVV10 single point on a slab in our DFT code, with a search for lower electronic states, 2 runs (72 to 87 atoms): 122 to 716 s each on 16 vCPUs (AMD EPYC, Intel Xeon).", "optB88-vdW single point on a slab in our DFT code, with a search for lower electronic states, 2 runs (72 to 87 atoms): 38 to 72 s each on 16 vCPUs (AMD EPYC).", "RPBE single point on a slab in our DFT code, with a search for lower electronic states, 2 runs (72 to 87 atoms): 29 to 76 s each on 16 vCPUs (AMD EPYC, Intel Xeon).", "searches for saddles and their ends with a learned potential, and not DFT (87 atoms): 17 s on one shared H100.", "rev-vdW-DF2 force constants of an adsorbate by finite differences in our DFT code, 3 runs (87 atoms): 512 to 1,644 s each on 16 vCPUs (AMD EPYC, Intel Xeon)."]}